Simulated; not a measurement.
{"formula": "CaIrSi3", "space_group": "I4mm", "property": "Bader charges", "method": {"name": "r²SCAN, with Bader's analysis of the density", "program": "our DFT code", "known_error": "In our tests on over 100 crystals, our DFT code's and VASP's mean charges of an element differed by 0.01 e in the median, and by about 0.3 e at most, in perchlorates, where our DFT code's match a calculation with all the electrons."}, "notes": ["Sites are numbered by element in the order of the structure's list, and are given only where an element's atoms differ by 0.05 e or more.", "A Bader charge is not an oxidation state: in a salt it's usually smaller, and in an alloy it also counts how the atoms share the space.", "Our own script averages the atoms' charges, and gives any maximum of the density on a bond between two like atoms of a non-metal or metalloid to those atoms.", "Electrons between the atoms, as in an electride, count as an atom's unless the density has a maximum there.", "The values leave out spin–orbit coupling."], "values": {"mean_charges_e": {"Ca": 1.4, "Ir": -2.46, "Si": 0.35}, "charges_of_unlike_sites_e": {"Si1": -0.14, "Si2": 0.6}, "mean_basin_volumes_Å3": {"Ca": 12.9, "Ir": 27.4, "Si": 15.4}}, "structure": {"cell": {"a": 4.183, "c": 9.885}, "sites": [["Ca", "2a", 0, 0, 0], ["Ir", "2a", 0, 0, 0.3524], ["Si", "2a", 0, 0, 0.5901], ["Si", "4b", 0, 0.5, 0.2406]], "relaxed_in": "r²SCAN", "starting_structure": "a calculated one from the Materials Project"}, "ground_state": {"method": "r²SCAN", "program": "our DFT code", "energy_above_hull_meV_per_atom": 0, "magnetic_order": "none"}, "run_times": {"this_property": ["Our DFT code, r²SCAN single point with Bader charges (5 atoms, 1,125 k-points): 8 s on 4 vCPUs (AMD EPYC)."]}}